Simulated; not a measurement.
{"material": "amorphous Zr₃₈Ta₃₇Ti₂₅ oxide", "family": "optical oxide films and glasses", "design": {"base": "Ta", "second": "Zr", "second_percent": 38, "third": "Ti", "third_percent": 25, "fourth": null, "fourth_percent": 0}, "nominal_atomic_percent": {"O": 68.6, "Ta": 11.62, "Ti": 7.85, "Zr": 11.93}, "method": "One cell of this glass, which learned potentials quenched from the melt and DFT then relaxed. One cell's values scatter about the glass's. Springs kept the hot anions from pairing. So fast a quench leaves more disorder than a real glass has, and the composition may really crystallise or unmix. VASP then calculated the cells in r²SCAN+rVV10 at one k-point, without spin. A cell counts as relaxed if no force is over 0.15 eV/Å. A learned potential proposes how the ions follow a strain or a field, and directions in which it slides are pinned. That can leave one cell's modulus a fifth too high. The moduli are Voigt's averages, an upper bound. Neighbours are counted within 1.32 times the cation's usual distance to its three nearest anions, and their means are over the cations. The mean bond length averages each kind of bond's median. The formation energy is from the elements' crystals and molecules, whose runs had their own cutoff and k-meshes, with no correction. The electrons' responses are plain r²SCAN's. The spectrum is of independent electrons on a finer mesh, with the empty bands raised by HSE06's shift. Tauc's line is fitted where α is 30,000 to 200,000 per cm, and no gap is given where it ends well below the cells' lowest transitions. The index is at 633 nm, from ε∞ in a finite field, with that spectrum's dispersion.", "check_against_measurements": {"summary": "Against measurements on dense films and bulk glasses of oxides and oxynitrides, this method's mean error, and its root-mean-square error in a change, were: density 1% low and 5% (45 cases); Young's modulus 18% low and 21% (29 cases); index 1% high and 3% (34 cases); dielectric constant κ 3% low and 37% (76 cases); Tauc gap 13% low and 23% (31 cases, and 1 with no value). Over amorphous materials of all sorts, they were 1% high and 2% for 50 bond lengths, and 1% high and 13% for 53 coordination numbers. No formation energy or thermal conductivity was compared.", "properties": {"density": {"bar": "met", "least_change_taken_as_resolved": "12%"}, "Young's modulus": {"bar": "missed, with an error in a change of 21% (23% among films), against a bar of 11% and 64% for predicting no change", "least_change_taken_as_resolved": "26%"}, "refractive index": {"bar": "missed, with an error in a change of 4.1% among films, against a bar of 3.5% and 19% for predicting no change", "least_change_taken_as_resolved": "7%"}, "dielectric constant κ": {"bar": "missed, with an error in a change of 37% (45% among films), against a bar of 15% and 90% for predicting no change", "least_change_taken_as_resolved": "57%"}, "Tauc gap": {"bar": "missed, with an error in a change of 23%, against a bar of 9% and 39% for predicting no change", "least_change_taken_as_resolved": "26%"}, "mean bond length": {"bar": "missed, with an error in a change of 2.7% among films, against a bar of 2% and 22% for predicting no change", "least_change_taken_as_resolved": "4%"}, "mean coordination number": {"bar": "missed, with an error in a change of 13% (15% among films), against a bar of 10% and 69% for predicting no change", "least_change_taken_as_resolved": "17%"}}}, "known_limit": "In the comparison with measurements, five of nine films with much La or Zr had a calculated κ of 1.6 to 1.8 times the measured one, though two of LaLuO₃ had a third too little. So a rise in κ that comes from adding either may not be real.", "atoms_in_the_cell": {"O": 70, "Ta": 12, "Ti": 8, "Zr": 12}, "density_g_per_cm3": 6.015, "youngs_modulus_gpa": 116.766, "mean_coordination": 5.938, "mean_bond_length_angstrom": 2.028, "formation_energy_ev_per_atom": -3.314, "bulk_modulus_gpa": 85.332, "shear_modulus_gpa": 45.901, "failures": [], "structure_from_the_learned_potential": {"cubic_cell_side_angstrom": 10.971, "positions_angstrom": {"O": [[4.375, 6.384, 4.179], [9.751, 9.432, 0.183], [9.779, 7.142, 9.293], [2.08, 10.734, 0.221], [7.406, 6.219, 5.23], [3.626, 2.738, 0.564], [10.695, 5.219, 2.907], [5.583, 8.875, 10.446], [4.94, 9.023, 4.515], [3.489, 0.402, 5.352], [5.403, 5.487, 1.535], [9.535, 8.014, 6.675], [5.721, 3.599, 10.092], [5.477, 0.32, 3.01], [6.591, 5.013, 7.713], [5.077, 0.43, 0.269], [0.14, 10.682, 9.358], [2.066, 7.045, 5.923], [2.77, 4.713, 2.324], [8.887, 4.102, 4.704], [3.525, 4.396, 7.772], [3.23, 1.332, 9.196], [3.965, 9.989, 8.036], [0.453, 0.598, 5.637], [0.394, 2.738, 3.696], [8.526, 4.676, 10.61], [2.47, 9.044, 4.449], [5.811, 1.434, 5.971], [7.862, 9.86, 2.546], [4.728, 7.713, 6.807], [8.329, 7.397, 3.203], [9.97, 9.08, 4.206], [5.819, 4.302, 4.002], [7.844, 5.193, 2.081], [4.413, 7.17, 9.245], [0.807, 8.517, 7.826], [2.605, 2.159, 6.777], [8.121, 2.706, 6.7], [10.448, 6.269, 5.209], [7.666, 9.058, 5.249], [3.925, 2.588, 3.802], [6.446, 6.052, 10.3], [9.016, 9.623, 8.742], [0.118, 3.343, 6.193], [10.113, 0.28, 3.096], [1.226, 2.4, 1.102], [3.333, 7.528, 0.916], [10.246, 1.152, 0.251], [6.42, 2.826, 1.623], [9.073, 5.231, 7.377], [9.645, 6.975, 1.022], [0.747, 8.989, 2.273], [2.018, 0.459, 3.308], [1.765, 3.39, 9.774], [7.132, 7.793, 8.132], [1.246, 8.207, 10.584], [0.785, 5.552, 7.894], [2.358, 4.219, 4.981], [5.984, 7.896, 1.798], [5.704, 1.568, 8.501], [3.603, 5.27, 10.584], [8.663, 1.255, 8.634], [9.446, 3.181, 1.76], [0.566, 5.02, 0.379], [7.536, 10.915, 0.106], [0.35, 2.028, 8.376], [3.829, 9.708, 1.944], [6.555, 10.214, 7.642], [7.759, 1.321, 4.009], [8.687, 0.113, 6.255]], "Ta": [[9.068, 0.122, 10.102], [10.83, 8.725, 9.458], [5.271, 8.696, 8.401], [3.945, 10.383, 3.764], [9.889, 5.145, 1.241], [2.187, 9.089, 1.04], [2.365, 4.243, 0.524], [8.466, 10.601, 4.222], [0.449, 6.953, 6.788], [6.767, 4.436, 0.648], [4.698, 1.885, 10.283], [10.677, 1.91, 2.099]], "Ti": [[10.571, 4.398, 4.573], [4.947, 7.116, 0.315], [3.75, 7.71, 5.282], [8.789, 7.414, 4.972], [8.103, 9.178, 7.209], [3.715, 4.534, 3.858], [7.834, 4.572, 6.342], [7.066, 1.21, 7.24]], "Zr": [[9.614, 8.646, 2.025], [1.623, 3.704, 7.788], [6.074, 9.95, 1.271], [1.243, 1.324, 10.17], [4.108, 0.875, 7.256], [6.487, 6.286, 3.214], [2.115, 2.094, 4.807], [0.8, 10.141, 4.242], [6.009, 2.325, 3.543], [4.864, 5.195, 8.844], [10.088, 1.677, 6.902], [8.129, 6.072, 9.0]]}}, "structure_relaxed_by_dft": {"cubic_cell_side_angstrom": 10.96, "positions_angstrom": {"O": [[4.387, 6.371, 4.176], [9.739, 9.426, 0.174], [9.776, 7.154, 9.248], [2.077, 10.727, 0.231], [7.41, 6.211, 5.232], [3.631, 2.743, 0.58], [10.671, 5.23, 2.905], [5.579, 8.854, 10.432], [4.943, 9.006, 4.528], [3.483, 0.403, 5.364], [5.393, 5.467, 1.532], [9.527, 8.016, 6.651], [5.716, 3.605, 10.062], [5.474, 0.309, 3.019], [6.588, 5.006, 7.691], [5.042, 0.399, 0.291], [0.15, 10.689, 9.352], [2.07, 7.009, 5.917], [2.756, 4.725, 2.332], [8.879, 4.087, 4.695], [3.529, 4.362, 7.76], [3.237, 1.351, 9.205], [3.958, 9.984, 8.045], [0.451, 0.602, 5.634], [0.399, 2.745, 3.684], [8.524, 4.666, 10.59], [2.474, 9.022, 4.461], [5.796, 1.465, 5.984], [7.854, 9.851, 2.542], [4.717, 7.68, 6.823], [8.317, 7.388, 3.2], [9.951, 9.069, 4.199], [5.816, 4.292, 3.984], [7.835, 5.184, 2.074], [4.395, 7.159, 9.246], [0.819, 8.544, 7.782], [2.585, 2.15, 6.777], [8.121, 2.704, 6.696], [10.439, 6.255, 5.209], [7.662, 9.051, 5.242], [3.92, 2.583, 3.788], [6.444, 6.042, 10.289], [9.023, 9.624, 8.714], [0.129, 3.331, 6.175], [10.103, 0.28, 3.11], [1.228, 2.413, 1.102], [3.319, 7.507, 0.923], [10.235, 1.153, 0.26], [6.406, 2.801, 1.583], [9.066, 5.235, 7.358], [9.594, 6.972, 0.987], [0.739, 8.981, 2.278], [2.022, 0.449, 3.317], [1.786, 3.403, 9.771], [7.128, 7.796, 8.133], [1.249, 8.204, 10.559], [0.792, 5.556, 7.907], [2.365, 4.207, 4.983], [5.983, 7.872, 1.791], [5.709, 1.546, 8.518], [3.635, 5.278, 10.585], [8.653, 1.261, 8.627], [9.436, 3.185, 1.752], [0.57, 5.036, 0.384], [7.511, 10.893, 0.095], [0.344, 2.052, 8.388], [3.816, 9.679, 1.967], [6.539, 10.199, 7.626], [7.755, 1.335, 3.992], [8.662, 0.12, 6.245]], "Ta": [[9.056, 0.118, 10.096], [10.833, 8.742, 9.42], [5.267, 8.694, 8.418], [3.938, 10.376, 3.776], [9.868, 5.144, 1.231], [2.179, 9.076, 1.041], [2.372, 4.251, 0.525], [8.461, 10.596, 4.219], [0.448, 6.951, 6.787], [6.763, 4.43, 0.63], [4.715, 1.88, 10.298], [10.663, 1.906, 2.094]], "Ti": [[10.561, 4.391, 4.558], [4.919, 7.07, 0.305], [3.76, 7.692, 5.288], [8.801, 7.39, 4.965], [8.085, 9.179, 7.184], [3.718, 4.523, 3.855], [7.82, 4.559, 6.331], [7.056, 1.211, 7.242]], "Zr": [[9.595, 8.632, 2.011], [1.616, 3.707, 7.781], [6.063, 9.924, 1.277], [1.257, 1.343, 10.175], [4.096, 0.884, 7.267], [6.477, 6.293, 3.202], [2.106, 2.091, 4.812], [0.802, 10.113, 4.251], [6.01, 2.322, 3.517], [4.857, 5.201, 8.813], [10.078, 1.676, 6.908], [8.132, 6.073, 8.982]]}}, "run_times": ["melt and quench on the learned potential PET-MAD-S 1.6 (with VASP's single points, to correct its pressure), 6 runs (102 atoms): 5,231 to 7,904 s each on 4 vCPUs (AMD EPYC).", "r²SCAN+rVV10 relaxation in VASP, 6 runs (102 atoms): 543 to 1,970 s each on 16 vCPUs (AMD EPYC).", "r²SCAN response to a field in VASP, 4 runs (102 atoms): 1,443 to 5,593 s each on 16 vCPUs (AMD EPYC, Intel Xeon).", "r²SCAN+rVV10 force constants in VASP, 4 runs (102 atoms): 660 to 1,249 s each on 16 vCPUs (AMD EPYC, Intel Xeon).", "r²SCAN+rVV10 elastic constants in VASP, 6 runs (102 atoms): 959 to 1,527 s each on 16 vCPUs (AMD EPYC, Intel Xeon).", "HSE06 levels in VASP, 4 runs (102 atoms): 299 to 388 s each on 16 vCPUs (AMD EPYC).", "r²SCAN optical spectrum in VASP, 4 runs (102 atoms): 785 to 1,965 s each on 16 vCPUs (AMD EPYC).", "r²SCAN response to a field in VASP (again, by damped steps, as the Born charges had missed their sum rule) (102 atoms): 1,850 s on 16 vCPUs (Intel Xeon)."]}